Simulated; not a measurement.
{"formula": "AgInTeSe", "space_group": "Cc", "property": "quasiparticle band gap", "method": {"name": "G₀W₀ from r²SCAN with the DFT code's correction for the incomplete basis, without phonons or spin–orbit coupling, but for the values that name the coupling", "program": "The DFT code, with the basis correction from", "known_error": "In our tests on 29 compounds of Ag, G₀W₀ from r²SCAN with the basis correction and the self-energy's diagonal alone missed 16 measured band gaps by 0.2 eV on average (by 7% in the median) and by 0.4 at worst, and was too wide in 4 and too narrow in 12. It lay from 0.27 eV below to 0.70 eV above the 13 measured optical gaps, which excitons can lower, and differed from them by 9% in the median. Spin–orbit coupling was included in those tests."}, "notes": ["For the gap with spin–orbit coupling, each band edge is moved as the coupling moves it in r²SCAN."], "structure": {"cell": {"a": 8.888, "b": 8.899, "c": 7.527, "beta": 125.23}, "sites": [["Ag", "4a", 0, 0.1396, 0], ["In", "4a", 0.0198, 0.383, 0.4984], ["Te", "4a", 0.135, 0.1214, 0.7482], ["Se", "4a", 0.1362, 0.3796, 0.2495]], "relaxed_in": "r²SCAN+rVV10", "starting_structure": "a calculated one from the Open Quantum Materials Database"}, "values": {"band_gap_eV": 1.06, "gap_type": "direct", "valence_top_at": "Γ", "conduction_bottom_at": "Γ", "least_direct_gap_eV": 1.06, "numerical_error_eV": 0.25, "quasiparticle_weight_at_valence_top": 0.74, "quasiparticle_weight_at_conduction_bottom": 0.77, "gap_between_the_same_states_in_r²SCAN_eV": 0.48, "gap_between_the_same_states_with_bare_exchange_eV": 5.9, "band_gap_with_spin_orbit_eV": 0.96, "least_direct_gap_with_spin_orbit_eV": 0.96}, "ground_state": {"method": "r²SCAN+rVV10", "program": "dft", "energy_above_hull_meV_per_atom": 7, "band_gap_eV": 0.44, "band_gap_with_spin_orbit_eV": 0.34, "magnetic_order": "none"}, "notes_on_the_results": {"notes": ["G₀W₀ starts from r²SCAN without rVV10, whose gap on this structure is 0.48 eV.", "On 112 k-points, with the screening and the empty bands cut off at 100 eV, G₀W₀'s gap is an unconverged 0.81 eV between the final edge states. Extrapolating the mesh, from 48 and 112 points, changes that by +0.05 eV. The DFT code's own correction for the incomplete basis, taken from two further runs on 48 k-points, one without it and one with it and with the program's own choice of bands and screening cutoff, changes it by +0.20 eV. The numerical error is about ±0.25 eV, mostly from the basis. The basis's share of that error isn't measured for this crystal, but is taken as 40% of the correction, and at least 0.25 eV.", "The compact d levels of Ag converge very slowly with the basis in GW, so where they form a band edge, the gap rests on the DFT code's correction for that basis, and may be off by a few tenths of an eV.", "With the coupling, r²SCAN's least direct gap is 0.37 eV. Its bands are taken not to be inverted, since the states on the gap's two sides don't exchange their weights on the elements.", "As is usual, this G₀W₀ takes only the self-energy's diagonal, and linearises the quasiparticle equation. The weights Z are from the runs without the basis correction.", "The DFT code gives the quasiparticle levels and their correction for the basis, and our own scripts extrapolate them in k-points and interpolate them onto a denser mesh of k-points."]}, "run_times": {"this_property": ["G₀W₀@r²SCAN quasiparticle energies with their ground state (8 atoms, 12 k-points, 616 bands, 100 eV screening cutoff): 19 s on 4 vCPUs (AMD EPYC).", "G₀W₀@r²SCAN quasiparticle energies with their ground state, 2 runs (8 atoms, 616 bands, 100 eV screening cutoff): 38 s (24 k-points) and 77 s (48 k-points) on 16 vCPUs (Intel Xeon).", "G₀W₀@r²SCAN quasiparticle energies with their ground state (8 atoms, 112 k-points, 616 bands, 100 eV screening cutoff): 2.0 min on 60 vCPUs (Intel Xeon).", "r²SCAN+rVV10 single point with band energies, 4 runs (8 atoms, 100 k-points): from 12 s (bands at 10 k-points) to 30 s (bands at 30 k-points) on 4 vCPUs, summing to 81 s.", "G₀W₀@r²SCAN quasiparticle energies without the basis correction, with their ground state (8 atoms, 48 k-points, 616 bands, 100 eV screening cutoff): 9.0 min on 4 vCPUs (Intel Xeon).", "G₀W₀@r²SCAN quasiparticle energies with the basis correction, with their ground state (8 atoms, 48 k-points, 379 bands, 100 eV screening cutoff): 7.6 min on 4 vCPUs (Intel Xeon).", "r²SCAN single point, 2 runs (8 atoms): 12 s (36 k-points) and 30 s (180 k-points) on 4 vCPUs (AMD EPYC).", "r²SCAN single point with band energies (8 atoms, 100 k-points, bands at 146 k-points): 18 s on 16 vCPUs (AMD EPYC).", "r²SCAN single point with band energies (8 atoms, 100 k-points, bands at 5 k-points): 19 s on 4 vCPUs (AMD EPYC).", "r²SCAN+SOC single point with band energies, 2 runs (8 atoms, 75 k-points): 31 s (bands at 8 k-points) and 53 s (with a search for the band edges over many further k-points) on 16 vCPUs (Intel Xeon).", "r²SCAN single point with band energies, 2 runs (8 atoms): 16 s (100 k-points, bands at 2 k-points) and 17 s (75 k-points, bands at 8 k-points) on 4 vCPUs (Intel Xeon).", "Together these used 4.3 vCPU-hours."]}}